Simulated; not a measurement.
{"formula": "Ba6MgSi2", "space_group": "Immm", "property": "magnetic ground state among collinear orders", "method": {"name": "r²SCAN", "program": "dft", "known_error": "On metals with no moment on V to Ni or in an f shell in our tests, it told rightly whether a magnet has a net moment or is an antiferromagnet in 4 of 7, gave moments to 7 of 18 that have no magnetic order, and made weak magnets' moments several times too large. Its competing phases and elements may have used any of our builds. Put on one zero, their energies agreed within 0.13 meV per atom in nine of ten, but about one magnetic run in fifty ended in another state."}, "notes": ["The moments are spins alone, and a site's is that within a sphere whose radius is about 0.4 of its atom's shortest bond.", "A label such as Ba2 counts that element's sites, in the structure's order."], "caution": "Some of these results are doubtful; see the notes after them.", "values": {"magnetic_order": "antiferromagnetic", "kind_of_order_is_decided_in_this_method": true, "net_moment_μB_per_formula_unit": 0.0, "site_moments_μB": {"Ba2": [0.04, -0.04], "Mg1": [0.07, -0.07], "Mg2": [0.15, -0.15]}, "list_of_orders_from_another_structure_or_filling": [{"order": "the ground state's order (spins opposed in half of the Mg2–Mg2 pairs at 10.13 Å)", "energy_meV_per_magnetic_atom": -67}, {"order": "parallel spins (0.4 μB on Mg)", "energy_meV_per_magnetic_atom": 0}, {"order": "spins opposed in all of the Mg2–Mg2 pairs at 10.13 Å (0.4 μB on Mg)", "energy_meV_per_magnetic_atom": 90}, {"order": "no moments", "energy_meV_per_magnetic_atom": 234}]}, "structure": {"cell": {"a": 11.66, "b": 11.5, "c": 12.012}, "sites": [["Ba", "8l", 0, 0.3073, 0.319], ["Ba", "8m", 0.2177, 0, 0.2235], ["Ba", "8n", 0.18, 0.2943, 0], ["Mg", "2a", 0, 0, 0], ["Mg", "2c", 0.5, 0.5, 0], ["Si", "4e", 0.392, 0, 0], ["Si", "4j", 0.5, 0, 0.3974]], "relaxed_in": "r²SCAN", "starting_structure": "a calculated one from the Alexandria database"}, "ground_state": {"method": "r²SCAN", "program": "dft", "energy_above_hull_meV_per_atom": 52}, "notes_on_the_results": {"notes": ["By their coarse meshes of k-points, the list's energies can be several meV off.", "Spins are opposed in half of the Mg2–Mg2 pairs at 10.15 Å and in all at 11.50 Å. The spins form alternating (110) layers, 8.2 Å apart. DFT often gives a metal weak moments that the real one lacks, so this one's may not be real.", "This is the lowest state found from four collinear starts. The list's distances and energies, per magnetic atom, are from rougher runs with fewer k-points, on the structure to which parallel spins first relaxed. With the two compared states relaxed and with the full k-points, this state lies 7.6 meV per magnetic atom below parallel spins. The atoms that count as magnetic here are half of the Mg.", "Parallel spins gain 134 meV per magnetic atom in another structure, to which an opposed order led, and the comparison allows for that.", "In its magnetic order, a distortion strains the crystal by up to 0.5% and shifts atoms by up to 0.03 Å, which is averaged out in the structure that is given.", "The list is from before parallel spins gained 134 meV per magnetic atom, so its differences hold much of that gain, and aren't couplings of the spins."]}}